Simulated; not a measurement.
{"formula": "K3Ti(O2)2F3", "space_group": "Cmcm", "property": "second-order optical susceptibility", "method": {"name": "the symmetry of the structure as r²SCAN relaxed it, within 0.03 Å", "program": "dft", "known_error": "It is exact for that structure, but the relaxation can lose a weak distortion, and can't find one that the starting structure's symmetry forbids."}, "notes": ["The remaining notes are on the crystal's structure and ground state.", "In a wide-gap oxide of Ti, V, Nb, Ta, Mo or W, the gap in r²SCAN is typically 0 to 15% below the measured edge of absorption, by our tests."], "values": {"powder_d_pm_per_V": 0.0, "largest_d_with_pump_and_harmonic_polarised_alike_pm_per_V": 0.0}, "structure": {"cell": {"a": 9.348, "b": 8.199, "c": 8.837}, "sites": [["K", "4c", 0, 0.2018, 0.25], ["K", "8e", 0.2983, 0, 0], ["Ti", "4c", 0, 0.7608, 0.25], ["O", "8g", 0.1445, 0.9246, 0.25], ["O", "8g", 0.2111, 0.7627, 0.25], ["F", "4c", 0, 0.5191, 0.25], ["F", "8f", 0, 0.2613, 0.5319]], "relaxed_in": "r²SCAN", "starting_structure": "a measured one from the Crystallography Open Database"}, "ground_state": {"method": "r²SCAN", "program": "dft", "energy_above_hull_meV_per_atom": 68, "magnetic_order": "none"}, "notes_on_the_results": {"notes": ["It is zero, since the crystal has an inversion centre.", "The remaining notes are on the crystal's structure and ground state.", "The crystal's relaxation began in space group Cmc2_1 with 22 atoms in the primitive cell, and ended within 0.03 Å of the higher symmetry of space group Cmcm."]}}